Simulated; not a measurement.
{"formula": "BaCu2Se2", "space_group": "Pnma", "property": "Raman spectrum", "method": {"name": "harmonic modes at Γ, from force constants, Born charges and Raman tensors by perturbation theory in r²SCAN, with Placzek's formula for a powder's areas at 532 nm and 300 K, off resonance", "program": "The DFT code, with our own scripts for the modes, their symmetries and their areas", "known_error": "In our tests on 40 insulators, half of 110 measured Raman lines were met within 1.4%, and nine in ten within 7%; the line of largest area was the one that is measured strongest in 8 of 10 crystals (whose spectra we took from memory), and no efficiency was set against a measured one."}, "notes": ["Strongest means of largest area. Widths aren't calculated, and a narrow line may stand taller.", "Only a few kinds of bond are examined in naming a mode's motion, so it may also stretch others.", "The remaining notes are on the crystal's structure and ground state.", "r²SCAN puts Cu's and Ag's filled d levels too high, so such a compound's gap is typically 0.6 to 1.1 eV too narrow, and can close."], "caution": "Some of these results are doubtful; see the notes after them.", "values": {"lines_allowed_by_symmetry": 30, "strongest_line_cm-1": 73, "strongest_line_percent_of_area": 19, "strongest_line_efficiency_1e-9_per_cm_per_sr": 870, "total_efficiency_1e-9_per_cm_per_sr": 4500, "lines": [{"frequency_cm-1": 51, "symmetry": "Ag", "area_percent_of_strongest": 31, "kinetic_energy_and_motion": "Ba 52%, Cu 31%, Se 17%"}, {"frequency_cm-1": 54, "symmetry": "B1g", "area_percent_of_strongest": "<1", "kinetic_energy_and_motion": "Cu 46%, Se 36%, Ba 19%"}, {"frequency_cm-1": 54, "symmetry": "B3g", "area_percent_of_strongest": "<1", "kinetic_energy_and_motion": "Cu 47%, Se 29%, Ba 24%"}, {"frequency_cm-1": 58, "symmetry": "Ag", "area_percent_of_strongest": 7, "kinetic_energy_and_motion": "Ba 48%, Cu 28%, Se 24%"}, {"frequency_cm-1": 62, "symmetry": "B1g", "area_percent_of_strongest": 12, "kinetic_energy_and_motion": "Cu 47%, Se 40%"}, {"frequency_cm-1": 63, "symmetry": "B3g", "area_percent_of_strongest": 78, "kinetic_energy_and_motion": "Cu 54%, Se 37%"}, {"frequency_cm-1": 71, "symmetry": "Ag", "area_percent_of_strongest": 38, "kinetic_energy_and_motion": "Cu 67%, Se 18%, Ba 15%"}, {"frequency_cm-1": 73, "symmetry": "B2g", "area_percent_of_strongest": 100, "kinetic_energy_and_motion": "Cu 92%"}, {"frequency_cm-1": 79, "symmetry": "B1g", "area_percent_of_strongest": 5, "kinetic_energy_and_motion": "Ba 63%, Cu 33%"}, {"frequency_cm-1": 80, "symmetry": "B2g", "area_percent_of_strongest": 12, "kinetic_energy_and_motion": "Cu 47%, Ba 31%, Se 22%"}, {"frequency_cm-1": 84, "symmetry": "Ag", "area_percent_of_strongest": 24, "kinetic_energy_and_motion": "Cu 63%, Ba 29%"}, {"frequency_cm-1": 86, "symmetry": "B3g", "area_percent_of_strongest": 7, "kinetic_energy_and_motion": "Ba 65%, Cu 27%"}, {"frequency_cm-1": 88, "symmetry": "B2g", "area_percent_of_strongest": 4, "kinetic_energy_and_motion": "Cu 59%, Se 29%"}, {"frequency_cm-1": 98, "symmetry": "Ag", "area_percent_of_strongest": 20, "kinetic_energy_and_motion": "Cu 52%, Se 27%, Ba 21%"}, {"frequency_cm-1": 99, "symmetry": "B2g", "area_percent_of_strongest": "<1", "kinetic_energy_and_motion": "Cu 63%, Ba 20%, Se 17%"}, {"frequency_cm-1": 105, "symmetry": "B2g", "area_percent_of_strongest": "<1", "kinetic_energy_and_motion": "Ba 58%, Cu 37%"}, {"frequency_cm-1": 114, "symmetry": "B2g", "area_percent_of_strongest": "<1", "kinetic_energy_and_motion": "Ba 61%, Se 28%"}, {"frequency_cm-1": 117, "symmetry": "Ag", "area_percent_of_strongest": 43, "kinetic_energy_and_motion": "Cu 66%, Se 28%"}, {"frequency_cm-1": 135, "symmetry": "B2g", "area_percent_of_strongest": 3, "kinetic_energy_and_motion": "Se 48%, Cu 44%"}, {"frequency_cm-1": 139, "symmetry": "B3g", "area_percent_of_strongest": 6, "kinetic_energy_and_motion": "Se 65%, Cu 35%; stretches Cu–Se"}, {"frequency_cm-1": 140, "symmetry": "B1g", "area_percent_of_strongest": 38, "kinetic_energy_and_motion": "Se 60%, Cu 37%; stretches Cu–Se"}, {"frequency_cm-1": 145, "symmetry": "Ag", "area_percent_of_strongest": 16, "kinetic_energy_and_motion": "Cu 58%, Se 36%; stretches Cu–Se"}, {"frequency_cm-1": 158, "symmetry": "B2g", "area_percent_of_strongest": 1, "kinetic_energy_and_motion": "Se 96%"}, {"frequency_cm-1": 162, "symmetry": "Ag", "area_percent_of_strongest": 5, "kinetic_energy_and_motion": "Se 75%, Ba 21%"}, {"frequency_cm-1": 178, "symmetry": "Ag", "area_percent_of_strongest": 2, "kinetic_energy_and_motion": "Se 80%, Cu 20%; stretches Cu–Se"}, {"frequency_cm-1": 186, "symmetry": "B2g", "area_percent_of_strongest": "<1", "kinetic_energy_and_motion": "Se 74%, Cu 22%; stretches Cu–Se"}, {"frequency_cm-1": 189, "symmetry": "B3g", "area_percent_of_strongest": "<1", "kinetic_energy_and_motion": "Se 61%, Cu 37%; stretches Cu–Se"}, {"frequency_cm-1": 189, "symmetry": "B1g", "area_percent_of_strongest": 7, "kinetic_energy_and_motion": "Se 61%, Cu 37%; stretches Cu–Se"}, {"frequency_cm-1": 190, "symmetry": "Ag", "area_percent_of_strongest": 52, "kinetic_energy_and_motion": "Se 88%; stretches Cu–Se"}, {"frequency_cm-1": 196, "symmetry": "B2g", "area_percent_of_strongest": "<1", "kinetic_energy_and_motion": "Se 75%, Cu 20%; stretches Cu–Se"}], "optical_modes_by_where_symmetry_allows_them": {"Raman": "10Ag + 5B1g + 10B2g + 5B3g", "infrared": "9B1u + 4B2u + 9B3u", "neither Raman nor infrared": "5Au"}, "mean_electronic_permittivity": 8.97}, "structure": {"cell": {"a": 9.576, "b": 4.198, "c": 10.783}, "sites": [["Ba", "4c", 0.2414, 0.25, 0.1772], ["Cu", "4c", 0.0555, 0.25, 0.8885], ["Cu", "4c", 0.0783, 0.25, 0.4572], ["Se", "4c", 0.341, 0.25, 0.4608], ["Se", "4c", 0.4788, 0.25, 0.8309]], "relaxed_in": "r²SCAN", "starting_structure": "a measured one from the Crystallography Open Database"}, "ground_state": {"method": "r²SCAN", "program": "dft", "energy_above_hull_meV_per_atom": 1, "magnetic_order": "none"}, "notes_on_the_results": {"notes": ["The line at 63 cm⁻¹ is 78% as strong as the strongest, so the calculation's error could make them change places.", "A spectrum might not resolve the strongest and the line at 71.3 cm⁻¹. As one line, they would have an efficiency of 1201 × 10⁻⁹ per cm and steradian, but only vibrations that symmetry makes equal count as one line here.", "In the vibration at 73 cm⁻¹, with the largest move of an atom taken as 0.1 Å, the first-order changes of length include −0.08 to +0.08 Å for Cu–Se (2.45 to 2.62 Å long, and changing most at 2.62) and −0.02 to +0.02 Å for Ba–Se (3.20 to 3.41 Å long, and changing most at 3.40).", "For the three strongest lines, the sites with at least 15% of the kinetic energy are: Cu1 (90%) in the B2g line at 73 cm⁻¹; Cu2 (39%) and Se2 (25%) in the B3g line at 63 cm⁻¹; Se2 (82%) in the Ag line at 190 cm⁻¹. An element's sites are numbered in the structure's order.", "With a least direct gap of only 0.99 eV in r²SCAN, the Raman strengths are rough, and in our test a gap of 1.2 eV gave ZnO the wrong strongest line. They grow fast as a gap narrows, so any error in the gap shows in them, and a laser of 2.33 eV that is near the real gap, or above it, gives other strengths, by resonance.", "A separate calculation of its harmonic spectrum, by frozen waves, found no imaginary mode at its own wavevectors.", "The remaining notes are on the crystal's structure and ground state.", "An estimate puts this formula's other structure higher. It rests on a stored DFT result in the DFT code's r²SCAN+D3, shifted by a fit to the scale of the DFT code's r²SCAN. Only the shift depends on a structure that a learned potential relaxed."]}, "run_times": {"this_property": ["r²SCAN DFPT Γ-point phonons, permittivity and Born charges with their ground state (20 atoms, 60 k-points, 220-point k-mesh for the density and further k-points of its own for the field's response): 11 min on 16 vCPUs (AMD EPYC).", "r²SCAN DFPT Raman tensors and χ⁽²⁾ with their ground state (20 atoms, 54 k-points, 390-point k-mesh for the density and further k-points of its own for the field's response): 39 min on 16 vCPUs (Intel Xeon).", "Together these used 13 vCPU-hours."]}}